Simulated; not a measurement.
{"formula": "Ca5Mo2N7", "space_group": "P-1", "property": "relaxed structure and formation energy", "method": {"name": "r²SCAN", "program": "dft", "known_error": "On compounds other than oxides and halides in our tests, it missed measured formation enthalpies by 0.06 eV per atom and volumes by 1.6% on average. Its competing phases and elements may have used any of our builds. Put on one zero, their energies agreed within 0.13 meV per atom in nine of ten, but about one magnetic run in fifty ended in another state."}, "notes": ["A learned potential took the relaxation's first steps, and DFT finished it. No distortion of lower symmetry was looked for, except any that an order of spins or orbitals brings, so the crystal may be unstable against one.", "The hull is built from a list of measured and predicted phases of these elements, in the same method. Most of those were relaxed by a learned potential and then loosely by DFT, which in a few left the potential's cell as it was.", "In our tests the cohesive energies of 22 transition metals missed by 0.4 eV per atom on average, and a compound carries its elements' errors in proportion.", "A label such as Ca1 counts that element's sites, in the structure's order.", "The formation energy is relative to fcc Ca, bcc Mo and N₂ molecules.", "Our list of phases has no other structure of this formula, so none was compared.", "The gap in r²SCAN is typically 20 to 30% too narrow, by our tests."], "values": {"formation_energy_eV_per_atom": -1.18, "energy_above_hull_meV_per_atom": 11, "cohesive_energy_eV_per_atom": 5.12, "band_gap_eV": 1.48, "gap_is_direct": true, "least_direct_gap_eV": 1.48, "density_g_per_cm3": 3.71, "volume_Å3_per_atom": 15.66, "magnetic_order": "none", "dimensions_of_bonding": 3, "is_polar": false, "nearest_neighbours_Å": {"Mo–N": 1.81, "Ca–N": 2.35}, "neighbours": {"Ca1": "5 N at 2.36 to 2.56 Å", "Ca2 and Ca5": "6 N at 2.41 to 2.88 Å [more N from 3.37 Å]", "Ca3": "6 N (5 at 2.35 to 2.53 and 1 at 3.33 Å), 2 Mo at 3.06 and 3.26 Å and 2 Ca at 3.20 and 3.23 Å [1 more N at 3.66 Å]", "Ca4": "6 N (5 at 2.41 to 2.64 and 1 at 2.96 Å)", "Mo1": "4 N (1 at 1.81, 1 at 1.84 and 2 at 2.01 Å) and 1 Mo at 2.70 Å [MoN₄ tetrahedron, uneven bonds, angles 96 to 115°]", "Mo2": "4 N (1 at 1.84, 1 at 1.85 and 2 at 1.87 Å) [MoN₄ tetrahedron]", "N1": "2 Mo at 2.01 Å (84° apart) and 3 Ca (1 at 2.46, 1 at 2.50 and 1 at 2.52 Å)", "N2 and N4": "1 Mo at 1.84 Å and 4 Ca at 2.36 to 2.77 Å", "N3": "1 Mo at 1.87 Å and 5 Ca (4 at 2.41 to 2.52 and 1 at 3.33 Å)", "N5": "1 Mo at 1.81 Å and 3 Ca (2 at 2.41 and 1 at 2.53 Å)", "N6 and N7": "1 Mo at 1.85 to 1.87 Å and 5 Ca at 2.35 to 2.96 Å"}, "lowest_mixture_of_other_formulas": [{"formula": "Ca3MoN4", "space_group": "Pmn2_1", "share_of_atoms": 0.857, "formation_energy_eV_per_atom": -1.209, "structure_is_from": "OQMD"}, {"formula": "CaMoN2", "space_group": "P6_3/mmc", "share_of_atoms": 0.143, "formation_energy_eV_per_atom": -1.082, "structure_is_by_analogy": true}], "energy_above_that_mixture_meV_per_atom": 11}, "structure": {"cell": {"a": 6.145, "b": 8.923, "c": 8.942, "alpha": 63.99, "beta": 84.44, "gamma": 88.69}, "sites": [["Ca", "2i", 0.0974, 0.2081, 0.4298], ["Ca", "2i", 0.2065, 0.4211, 0.6431], ["Ca", "2i", 0.2446, 0.0168, 0.043], ["Ca", "2i", 0.3291, 0.6003, 0.1837], ["Ca", "2i", 0.4027, 0.8483, 0.7467], ["Mo", "2i", 0.0846, 0.3509, 0.0253], ["Mo", "2i", 0.3756, 0.7874, 0.4211], ["N", "2i", 0.0129, 0.5497, 0.8165], ["N", "2i", 0.0916, 0.8197, 0.9591], ["N", "2i", 0.134, 0.6756, 0.4015], ["N", "2i", 0.2619, 0.9516, 0.4759], ["N", "2i", 0.3685, 0.291, 0.0296], ["N", "2i", 0.4569, 0.1226, 0.7834], ["N", "2i", 0.457, 0.3579, 0.4117]], "relaxed_in": "r²SCAN", "before_relaxation": {"source": "a guess, made by putting other elements into another crystal's structure, and relaxing or resizing it with learned potentials", "space_group": "P-1", "cell": {"a": 6.15, "b": 8.902, "c": 8.91, "alpha": 64.49, "beta": 83.65, "gamma": 88.74}, "sites": [["Ca", "2i", 0.0959, 0.2065, 0.4328], ["Ca", "2i", 0.2046, 0.4235, 0.6393], ["Ca", "2i", 0.2418, 0.0129, 0.0507], ["Ca", "2i", 0.3333, 0.5935, 0.1827], ["Ca", "2i", 0.4005, 0.847, 0.7455], ["Mo", "2i", 0.0845, 0.3525, 0.0243], ["Mo", "2i", 0.3795, 0.7883, 0.4188], ["N", "2i", 0.0167, 0.5511, 0.8144], ["N", "2i", 0.0905, 0.8183, 0.9614], ["N", "2i", 0.1369, 0.6765, 0.3985], ["N", "2i", 0.2636, 0.9531, 0.4746], ["N", "2i", 0.3683, 0.2943, 0.0366], ["N", "2i", 0.4502, 0.1208, 0.7858], ["N", "2i", 0.4548, 0.3556, 0.4145]]}}, "notes_on_the_results": {"notes": ["Through its 5 to 6 N, each Ca shares a face with 0 to 1 Ca, edges with 5 to 7 Ca and 1 to 2 Mo, and corners with 4 to 9 Ca (Ca–N–Ca 94 to 169°) and 2 to 4 Mo. Through its 4 N, Mo1 shares edges with 2 Ca and 1 Mo, and corners with 9 Ca. Through its 4 N, Mo2 shares edges with 7 Ca, and corners with 5 Ca.", "The relaxed crystal is itself among the listed phases, one built by analogy with a form of Sr₅Mo₂N₇.", "No moments survive from a start with parallel spins.", "The band gap is direct, at the zone-boundary point k = (0.5, 0, 0.5). The valence bands are as high at the zone-boundary point k = (0.5, 0, 0), to within 0.01 eV. Here k is in the reciprocal axes of the conventional cell."]}, "run_times": {"relaxation_and_ground_state": ["The learned potential PET-MAD, first guess at the structure, which DFT may not use (28 atoms): 17 s on 4 vCPUs (AMD EPYC).", "r²SCAN single point, 2 runs (28 atoms): 17 s (36 k-points, spin-polarised) and 18 s (96 k-points) on 16 vCPUs (AMD EPYC).", "r²SCAN relaxation (28 atoms, 36 k-points, 7 steps): 22 s on 16 vCPUs (AMD EPYC).", "r²SCAN single point with band energies, 3 runs (28 atoms, 36 k-points): from 15 s (bands at 45 k-points) to 33 s (bands at 118 k-points) on 16 vCPUs (AMD EPYC), summing to 66 s.", "Together these used 34 vCPU-minutes."]}}